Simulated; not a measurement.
{"step": "Si2Cl6* → 2 SiCl3*", "face": "CoSi₂(111)", "about": "Part of a network of reactions for the thermal atomic layer deposition of CoSi2 on itself. The slab was cut from the crystal at rev-vdW-DF2's lattice (a = 5.349 Å), and is 10.7 Å thick, with its lowest 50% of atoms held and Si outermost. In rev-vdW-DF2 it had the lowest surface energy of 18 endings of 9 low-index faces that aren't polar, each in its smallest cell, at chemical potentials midway between those of the film's equilibria with its two neighbouring solids. In rev-vdW-DF2's tests of this slab with Cl, CO and an adatom, a finer k-mesh than the energies' moved an energy of adsorption by up to 0.02 eV (1.6%), a wider cell (where the site was the same) by 0.01 eV (1.2%), and more held layers by 0.09 eV (7.5%), where the percentages are of those energies' mean size.", "method": "Plane-wave PAW DFT in our DFT code. rev-vdW-DF2 made the structures and vibrations, from starts that learned potentials proposed, and r²SCAN+rVV10, optB88-vdW and RPBE are single points on those structures. optB88-vdW is close kin to rev-vdW-DF2, so their agreement shows little, and RPBE has no dispersion, so it binds large fragments too weakly. A star marks what is adsorbed. Each fragment is alone in its cell on a clean face, where a film that grows is crowded and rough. Energies are electronic, with no zero-point energy unless they say so. The slab is Co36Si72, with its lowest 54 atoms held, in a cell of 1.12 nm² by 30 Å, with a dipole correction. Its k-mesh is 2×2 shifted for structures and 3×3 shifted for energies, which are extrapolated from a Gaussian smearing of 0.2 eV. Each energy had a search for lower electronic states. rev-vdW-DF2's also tested for a magnet, and the other methods have spin only where it found one. Wavenumbers are with the slab held still, so by the reduced mass the stretch of a bond to one of its atoms is too low, by up to about half where that atom is much the lighter. Reactants and products are each at their lowest found, and apart, from runs that aren't among those timed here. For a metal complex that any cycle doses, a whole silane, H2, O2, O3 and N2O, that is only among the forms in which it lands from the gas. Free molecules and solids were relaxed in rev-vdW-DF2 too, in cells and meshes of their own, and each method has one cutoff for them and the slab. Atoms count as bonded within 1.22 times the sum of their covalent radii plus 0.1 Å, and hollows of different stacking aren't told apart.", "search": "The learned potential PET-MAD began 36 scans and 80 guesses with the bonds half made, and refined the lowest. Another learned potential climbed from 32 copies of the lowest tops. DFT tried 3 of the lowest paths, and a lower one may exist. Moves between sites and conformers are taken to be faster than the step. One calculator jumped between all these structures, which is the likely cause of any warning on its trajectory's energy.", "known_errors": ["Against 15 barriers of small molecules on Ru, Rh, Ir and NiAl, derived from measurements (three are those of functionals that match molecular beams, one of them RPBE), the mean absolute error was 0.41 eV (46% of the mean size) in rev-vdW-DF2, 0.50 (55%) in r²SCAN+rVV10, 0.35 (39%) in optB88-vdW and 0.16 (18%) in RPBE. On average rev-vdW-DF2 put the 7 from the gas 0.56 eV (77%) too low, the 5 splittings on the surface 0.29 eV (31%) too low and the 3 recombinations 0.28 eV (22%) too high. In rev-vdW-DF2, 29 differences between them of over 0.2 eV (0.87 on average) were 58% off, and 86% had the right sign. So rev-vdW-DF2 missed our pass mark (0.2 eV and 25%, with differences under 50% off and 85% right in sign). RPBE met it. Trends between faces are barely tested. No measured case had a halogen, a precursor or a large ligand, or was on Mo or a silicide.", "A random 162 steps were searched again on PET-MAD alone, about three times as hard and from another seed. In rev-vdW-DF2 its top was over 0.1 eV lower (about 14% of a typical barrier) in 24, and that much higher in 11. Only 10 of the lower ones were converged saddles that lead to the products, and those were at most 0.5 eV lower.", "As a test of the program alone, VASP made r²SCAN+rVV10 single points on the same structures for 1099 steps of smaller fragments without spin. Its barriers differed from our DFT code's by a mean 0.004 eV (0.6% of their mean size), and by at most 0.03."], "outcome": "On the lowest proposed path DFT couldn't converge this step's saddle, so the barrier is only an estimate, which may be too high or too low. The top is no stationary point: DFT relaxed it with its reacting coordinates held where PET-MAD's path was highest, and with springs on any other bond within the adsorbate that was about to part. Its distances from the slab were held too, as a first relaxation slid away from that point or was otherwise unsound. ", "reaction_energy_eV": {"rev-vdW-DF2": -1.73, "r²SCAN+rVV10": -1.92, "optB88-vdW": -1.53, "RPBE": -0.98, "range": "0.94 eV, 61% of their mean size (0.39 eV without RPBE)", "signs": "agree"}, "in_rev-vdW-DF2": {"apart": {"Si2Cl6*": "no bond to the slab", "SiCl3*": "Si to 1 Co"}, "at_the_top": {"bonds_to_the_slab_Å": {"Si5–Si(s)": [2.66]}, "own_bonds_Å": {"Cl1–Si2": 2.04, "Si2–Cl3": 2.08, "Si2–Cl4": 2.08, "Si2–Si5": 2.84, "Si5–Cl6": 2.12, "Si5–Cl7": 2.14, "Si5–Cl8": 2.12}, "bader_charge_e": -0.37, "bader_charges_e": {"Cl1": -0.69, "Si2": 2.05, "Cl3": -0.73, "Cl4": -0.72, "Si5": 1.86, "Cl6": -0.71, "Cl7": -0.71, "Cl8": -0.71}, "work_function_eV": {"clean": 5.15, "with_it": 5.83}, "largest_move_of_a_slab_atom_Å": 0.23, "wavenumbers_cm-1": "55i 9 22 27 31 37 50 56 72 100 111 119 143 164 173 219 220 238 364 406 416 478 513 561", "structure_Å": "Cl1 0.00 0.00 5.69; Si2 0.20 0.15 3.66; Cl3 -0.51 -1.63 2.85; Cl4 -1.04 1.69 3.03; Si5 2.85 0.77 2.83; Cl6 3.07 2.86 2.55; Cl7 3.23 0.90 4.93; Cl8 4.45 -0.57 2.55; Si(s) 2.36 0.50 0.23"}}, "notes": ["Si2Cl6* is taken as it lands from the gas, with no full bond from its Si to the slab. A form with one may be much lower, and may be the one in which it lands on another face.", "In RPBE the reactant lies above the free molecule at this structure, so that method's rates here mean little."], "run_times": ["a search for a fragment's poses with the learned potential PET-MAD (116 atoms): 670 s on 16 vCPUs (AMD EPYC).", "a search for a step's saddles with the learned potential PET-MAD (116 atoms): 9,417 s on 16 vCPUs (AMD EPYC).", "rev-vdW-DF2 search for a saddle and its ends in our DFT code, with the learned potential PET-MAD choosing the steps (116 atoms): 7,259 s on 16 vCPUs (AMD EPYC).", "rev-vdW-DF2 relaxation of a slab in our DFT code (108 atoms): 32 s on 16 vCPUs (AMD EPYC).", "rev-vdW-DF2 single point on a slab in our DFT code, with a search for lower electronic states, 3 runs (108 to 116 atoms): 27 to 418 s each on 16 vCPUs (AMD EPYC, Intel Xeon).", "r²SCAN+rVV10 single point on a slab in our DFT code, with a search for lower electronic states, 2 runs (108 to 116 atoms): 159 to 212 s each on 16 vCPUs (AMD EPYC).", "optB88-vdW single point on a slab in our DFT code, with a search for lower electronic states, 2 runs (108 to 116 atoms): 43 to 86 s each on 16 vCPUs (AMD EPYC).", "RPBE single point on a slab in our DFT code, with a search for lower electronic states, 2 runs (108 to 116 atoms): 38 to 44 s each on 16 vCPUs (AMD EPYC).", "searches for saddles and their ends with a learned potential, and not DFT (116 atoms): 15 s on one shared H100.", "rev-vdW-DF2 relaxation of a held top in our DFT code, with the learned potential PET-MAD choosing the steps (116 atoms): 110 s on 16 vCPUs (AMD EPYC).", "rev-vdW-DF2 force constants of an adsorbate by finite differences in our DFT code, 2 runs (116 atoms): 509 to 538 s each on 16 vCPUs (AMD EPYC)."]}